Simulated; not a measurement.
{"formula": "Ni2CuSn", "space_group": "Fm-3m", "property": "Mössbauer parameters", "of": {"nucleus": "119Sn"}, "method": {"name": "r²SCAN", "program": "dft", "known_error": "In our tests its isomer shifts missed 27 measured ones by 0.12 mm/s on average, and its splittings were typically a quarter off, and too large for tin(II)."}, "notes": ["The parameters are for atoms at rest. Velocities are for the γ ray of 23.87 keV.", "The isomer shift is against CaSnO₃ or SnO₂, from the density at the nucleus by a straight line that is fitted to the measured shifts of 27 sites. How well it ranks similar crystals hasn't been tested.", "The values leave out spin–orbit coupling.", "The remaining notes are on the crystal's structure and ground state.", "A real form can lie above another if it is made at high pressure or temperature. DFT can also misrank two forms, as r²SCAN puts rutile above anatase, and hcp Co above bcc."], "values": {"sites": {"Sn": {"isomer_shift_mm_per_s": 1.31, "quadrupole_splitting_mm_per_s": 0}}}, "structure": {"cell": {"a": 5.916}, "sites": [["Ni", "8c", 0.25, 0.25, 0.25], ["Cu", "4a", 0, 0, 0], ["Sn", "4b", 0.5, 0.5, 0.5]], "relaxed_in": "r²SCAN", "starting_structure": "a measured one from the Crystallography Open Database"}, "ground_state": {"method": "r²SCAN", "program": "dft", "energy_above_hull_meV_per_atom": 39, "magnetic_order": "none"}, "notes_on_the_results": {"notes": ["By Löwdin's projections, Sn's valence shell holds 1.43 s and 3.29 p electrons. These counts move charge from anions to cations, so they compare only between sites with like neighbours, and to about 0.03 electron. In a few test crystals an s electron was worth about +3.6 mm/s of shift, and a p electron −0.4.", "The remaining notes are on the crystal's structure and ground state.", "Another structure of this formula, one from Alexandria in space group Pmmn, lies 7 meV per atom below the crystal."]}, "run_times": {"this_property": ["r²SCAN single point with electric field gradients, 2 runs (4 atoms): 16 s (20×20×20 k-mesh) and 31 s (27×27×27 k-mesh) on 4 vCPUs (AMD EPYC).", "r²SCAN single point (4 atoms, 16×16×16 k-mesh): 11 s on 4 vCPUs (AMD EPYC).", "Together these used 3.9 vCPU-minutes."]}}